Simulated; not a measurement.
{"formula": "RbGdSeS", "space_group": "R3m", "property": "altermagnetism and spin splitting", "method": {"name": "r²SCAN+rVV10", "program": "dft", "known_error": "Its classing of a given order agreed with a second analysis for all 137 antiferromagnets in our tests, so it is as sure as the calculated order and structure."}, "notes": ["These values belong to the calculated collinear order, which may well not be the real one, and another order would have others.", "The remaining notes are on the crystal's structure and ground state.", "The gap in r²SCAN+rVV10 is typically 20 to 30% too narrow, by our tests.", "r²SCAN+rVV10 can choose the wrong magnetic order, or give one to a crystal that really has none."], "structure": {"cell": {"a": 4.164, "c": 23.271}, "sites": [["Rb", "3a", 0, 0, 0], ["Gd", "3a", 0, 0, 0.4948], ["Se", "3a", 0, 0, 0.2309], ["S", "3a", 0, 0, 0.7661]], "relaxed_in": "r²SCAN+rVV10", "starting_structure": "a calculated one from the Open Quantum Materials Database"}, "values": {"is_altermagnet": false, "largest_spin_moment_within_a_sphere_μB": 6.98}, "ground_state": {"method": "r²SCAN+rVV10", "program": "dft", "energy_above_hull_meV_per_atom": 4, "magnetic_order": "antiferromagnetic"}, "notes_on_the_results": {"notes": ["In the calculated order, spins are opposed in 2/3 of the Gd–Gd pairs at 4.16 Å. The real crystal's pattern can be another.", "It isn't an altermagnet, since a translation takes one spin's atoms to the other's, which makes the two spins' bands the same at every k-point. None of the orders that were searched is one."]}}